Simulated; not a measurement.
{"formula": "C24H28B2CaN16O2", "space_group": "P-1", "property": "refractive index and optical absorption", "method": {"name": "r²SCAN+rVV10 by independent particles, moved to HSE06's gap, without excitons, local fields, phonons or spin–orbit coupling", "program": "dft", "known_error": "In our tests on 54 crystals with direct gaps over 1.2 eV, it missed the refractive index measured below the gap by 3% on average, while Abbe numbers were about a quarter too high, and absorption near the edge was often only half the measured."}, "notes": ["Local fields would lower the index and the absorption most for light polarised perpendicular to its chains.", "Coordinates of k are in the reciprocal axes of the conventional cell.", "The remaining notes are on the crystal's structure and ground state.", "The gap in r²SCAN+rVV10 is typically 20 to 30% too narrow, by our tests."], "structure": {"cell": {"a": 9.203, "b": 9.581, "c": 10.217, "alpha": 94.24, "beta": 107.75, "gamma": 117.26}, "sites": [["Ca", "1a", 0, 0, 0], ["B", "2i", 0.2664, 0.6263, 0.3531], ["C", "2i", 0.0096, 0.1835, 0.3107], ["C", "2i", 0.0502, 0.439, 0.8071], ["C", "2i", 0.0602, 0.3374, 0.3753], ["C", "2i", 0.117, 0.3548, 0.8815], ["C", "2i", 0.1652, 0.7991, 0.2084], ["C", "2i", 0.21, 0.3465, 0.2436], ["C", "2i", 0.2944, 0.2286, 0.6655], ["C", "2i", 0.3212, 0.8466, 0.5574], ["C", "2i", 0.3705, 0.6559, 0.6249], ["C", "2i", 0.3858, 0.8782, 0.7023], ["C", "2i", 0.3976, 0.2597, 0.587], ["C", "2i", 0.4455, 0.7038, 0.1912], ["O", "2i", 0.29, 0.1386, 0.0167], ["N", "2i", 0.0192, 0.7949, 0.1284], ["N", "2i", 0.1047, 0.1902, 0.2281], ["N", "2i", 0.1315, 0.6601, 0.2502], ["N", "2i", 0.1891, 0.4419, 0.3321], ["N", "2i", 0.3102, 0.7028, 0.5078], ["N", "2i", 0.3941, 0.2515, 0.8047], ["N", "2i", 0.4168, 0.7582, 0.7439], ["N", "2i", 0.4355, 0.6976, 0.3206], ["H", "2i", 0.016, 0.3807, 0.4468], ["H", "2i", 0.089, 0.9304, 0.6825], ["H", "2i", 0.1157, 0.5585, 0.7906], ["H", "2i", 0.1564, 0.1928, 0.631], ["H", "2i", 0.2534, 0.3909, 0.9388], ["H", "2i", 0.2807, 0.9115, 0.4868], ["H", "2i", 0.3015, 0.3943, 0.1912], ["H", "2i", 0.2976, 0.9007, 0.2385], ["H", "2i", 0.3255, 0.1809, 0.9387], ["H", "2i", 0.333, 0.6747, 0.0968], ["H", "2i", 0.3666, 0.2538, 0.4753], ["H", "2i", 0.3776, 0.5462, 0.6185], ["H", "2i", 0.4022, 0.1825, 0.1004], ["H", "2i", 0.408, 0.9771, 0.7787]], "relaxed_in": "r²SCAN+rVV10", "starting_structure": "a measured one from the Crystallography Open Database"}, "values": {"refractive_index_at_long_wavelengths": 1.67, "electronic_permittivity": 2.8, "refractive_index_at_589_nm": 1.7, "refractive_index_at_589_nm_by_polarisation": {"at 40° from b": 1.68, "at 50° from a": 1.69, "at 35° from c": 1.73}, "birefringence_at_long_wavelengths": 0.04, "birefringence_at_589_nm": 0.044, "abbe_number": 35, "onset_of_direct_absorption_at_1_per_μm_eV": 5.57, "onset_above_band_gap_eV": 0.1, "onset_of_direct_absorption_at_10_per_μm_eV": 5.68, "direct_absorption_at_589_nm_per_μm": 0, "efficiency_of_an_ideal_solar_cell_0.5_μm_thick_by_direct_absorption_percent": 0.0}, "ground_state": {"method": "r²SCAN+rVV10", "program": "dft", "energy_above_hull_meV_per_atom": 175, "magnetic_order": "none"}, "notes_on_the_results": {"notes": ["Every transition is moved up by 0.88 eV, which makes the least direct gap 5.54 eV, as in HSE06. The band gap in HSE06 is 5.47 eV, and without phonons nothing is absorbed between the two.", "The transition across r²SCAN+rVV10's least direct gap, at a point near k = (0.14, −0.54, 0.18), is weak: its Kane energy 2|p|²/m is 0.04 eV, as a mean over polarisations. The first transition at that point whose mean Kane energy is 1 eV or more lies 0.23 eV higher.", "Some polarisation reaches 1 per μm at 5.54 eV, and at 5.65 eV all of them do, a spread of 0.11 eV. The first polarisation lies at 22° from b and the last nearly perpendicular to the ab plane, 80° apart.", "Up to 13 eV, the mean ε₂, smoothed, has peaks of 2.7 at 6.1 eV and 3.7 at 7.4 eV.", "The onsets share the error of HSE06's gap. In our tests on crystals other than halides to which it gave 4 to 6 eV, HSE06 missed 14 measured band gaps by 0.4 eV on average, nearly always too narrow, and 28 edges of absorption by as much, either way."]}, "run_times": {"this_property": ["HSE06 single point with band energies (73 atoms, 8 k-points, bands at 5 k-points): 49 s on 32 vCPUs (AMD EPYC).", "r²SCAN+rVV10 single point with independent-particle optics, 2 runs (73 atoms, 3×3×3 k-mesh): 57 s (1 k-point for the optics, 124 empty bands) and 26 min (183 empty bands) on 16 vCPUs (AMD EPYC).", "Together these used 7.6 vCPU-hours."]}}